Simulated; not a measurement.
{"material": "amorphous SiO₂/largely crystalline HfO₂ with an oxide layer of 50% Dy and 50% La", "family": "dipole layers between amorphous silica and largely crystalline hafnia", "design": {"dopant": "La", "codopant": "Dy", "share": 50}, "added_cations_1e14_per_cm2": {"Dy": 3.63, "La": 3.63}, "method": "Learned potentials made this structure. NEP89 quenched the two films, and PET-MAD relaxed them, and then, with every mass set to 25 u, melted the middle of the stack at 5000 K, held it at 3200 K for 4.5 ps, cooled it to 1400 K in 9 ps and then to 100 K, and relaxed it. r²SCAN in our DFT code at 500 eV (PAW, Γ point, dipole correction) then relaxed it for up to 12 steps, towards 0.12 eV/Å. Atoms tagged 0 stayed where the potentials put them, and those tagged 2 moved as one body. The undoped stacks' and crystalline oxides' values were calculated beforehand in our DFT code, with the same PAW files. A threshold shift is the vacuum step of a blank, which is the same stack with a layer of HfO₂, less this stack's. The learned potential is poor for open 4f shells, so it melted Y in place of Dy, and only the DFT relaxation tells the two apart. There Dy is trivalent, with its 4f electrons held in the core, so their levels are left out of the gap.", "check_against_measurements": "This method missed its check: for six elements, differences between mean shifts were 0.32 V off, where 0.25 was allowed and predicting no change gives 0.44. That supports a large change's direction, and not its size. The other quantities are unchecked. Measured with Dy alone, in other stacks: about −0.25 V from a 1 nm cap, of which an unknown share reached the interface (Van Elshocht et al., Journal of Vacuum Science and Technology B 27, 209, 2009).", "limits": "There is no silicon channel, gate metal or fixed charge, and the layer was put at the interface by hand. The potentials have no explicit long-range electrostatics. PET-MAD's energies favour large dipoles more than r²SCAN's do, so it probably exaggerates differences between layers. The slab's free faces can set its gap. The melt's height is fixed by an assumed volume for each oxide, which the added thickness mostly repeats.", "note": "This is one small glass. Its step scatters from glass to glass by 0.6 to 1.2 V, depending on the layer, so only the mean of many is a prediction. A state's shares are as our DFT code divides it among the atoms, and another division would give other shares.", "caution": "Some of these results are doubtful; see the notes after them.", "zero_of_the_shifts": "The blank only adds HfO₂ to HfO₂, which should shift nothing, yet its vacuum step lies 0.26 ± 0.05 V from that of the stack with no layer, for an unknown cause. So the zero of these shifts is unsure by about that much, and those from the blank were mostly more negative than the measured ones.", "threshold_shift_of_all_cells_V": {"mean": -0.479, "standard_error": 0.073, "cells": 128, "mean_from_the_stack_with_no_layer": -0.215}, "r2SCAN": {"vacuum_step_hafnia_less_silica_eV": 0.371, "slab_gap_eV": 3.583, "highest_filled_state_shares": {"Si": 0.0, "O": 0.95, "Hf": 0.05, "Dy": 0.0, "La": 0.0}, "lowest_empty_state_shares": {"Si": 0.19, "O": 0.6, "Hf": 0.03, "Dy": 0.09, "La": 0.1}, "threshold_shift_V": -1.775, "largest_force_left_eV_per_angstrom": 0.102, "dopants": {"Dy": {"effective_coordination_number": 4.83, "oxygen_bond_angstrom": 2.239, "share_of_its_oxygens_on_Si": 0.53, "share_of_its_oxygens_on_Hf": 0.53}, "La": {"effective_coordination_number": 5.48, "oxygen_bond_angstrom": 2.426, "share_of_its_oxygens_on_Si": 0.2, "share_of_its_oxygens_on_Hf": 0.75}}, "Si_O_Si_bridges": 43, "oxygens_on_one_Si": 10, "O_O_bonds": 0}, "structure_from_the_learned_potentials": {"cell_angstrom": [10.5, 10.5, 29.0], "elements": "Si O Si O O Si Si O Si O O O O Si O Si O O O O Si O Si O O Si Si Si O O O O Si O O Si O O O Si O O O Si O Si O O O O O O O Si Si O O O O O O O Si Si Si O Si O O Si O O O Hf O O O Hf Hf O Hf O O O O O O O O O O Hf O O O Hf O O O Hf O O O O O Hf O O O Hf O Hf O Hf Hf O Hf O O O O O Hf Hf O Hf Hf O O O Hf O Hf Hf O O Hf O O O Hf O Hf Hf Dy La O La O Dy O O O Dy O La O O La O O Dy O O", "tags": "00001100011011111111101000011110101011010100110101001100111000000000110012211121221212212221111111212211222122122122121112221111221221122122211111111111111111111111", "positions_angstrom": [[4.75, 7.036, 8.734], [2.42, 5.132, 5.988], [0.911, 1.338, 6.253], [9.968, 1.146, 5.484], [8.873, 8.581, 16.445], [7.369, 5.639, 9.423], [4.015, 5.354, 6.365], [6.361, 6.863, 8.944], [9.177, 10.267, 5.917], [10.202, 8.241, 9.824], [7.89, 9.67, 13.563], [8.077, 5.046, 8.086], [4.482, 5.831, 12.088], [3.365, 2.379, 11.878], [6.689, 4.318, 10.178], [3.667, 9.397, 9.837], [2.559, 4.895, 10.702], [0.221, 6.969, 15.114], [4.508, 0.223, 9.263], [2.181, 8.886, 9.356], [1.463, 4.648, 9.528], [4.184, 5.686, 7.974], [3.0, 5.186, 12.268], [8.884, 2.545, 8.198], [4.571, 6.675, 5.577], [6.017, 2.934, 6.34], [1.333, 4.062, 6.581], [3.249, 10.148, 12.93], [3.17, 3.655, 12.851], [8.216, 3.417, 14.602], [3.71, 9.833, 11.404], [9.097, 10.41, 7.557], [6.912, 3.456, 13.628], [2.568, 8.235, 5.596], [2.069, 1.963, 10.976], [8.727, 3.839, 7.225], [9.624, 7.908, 12.341], [6.766, 1.537, 9.995], [7.56, 3.459, 6.136], [8.978, 7.859, 10.839], [10.188, 4.301, 6.588], [5.758, 2.969, 14.654], [1.618, 2.688, 5.747], [0.97, 7.788, 8.949], [1.113, 6.186, 9.114], [0.43, 2.217, 10.943], [4.386, 8.223, 7.673], [10.353, 1.941, 12.436], [6.209, 0.022, 7.592], [10.044, 1.088, 10.063], [0.701, 8.116, 7.414], [10.209, 9.089, 5.396], [0.302, 3.705, 10.246], [5.665, 6.041, 13.168], [6.171, 10.5, 5.962], [0.667, 1.459, 7.852], [7.892, 9.048, 10.777], [2.111, 5.93, 13.339], [4.385, 7.902, 10.063], [5.818, 1.536, 5.501], [7.659, 10.104, 5.386], [1.819, 3.884, 8.103], [4.148, 8.184, 6.051], [5.887, 1.155, 8.702], [1.2, 8.951, 6.11], [4.926, 4.071, 5.948], [9.696, 1.158, 8.442], [5.078, 9.391, 5.461], [6.989, 2.526, 12.278], [6.302, 2.886, 10.846], [1.77, 10.483, 6.122], [5.759, 2.565, 7.911], [3.97, 6.3, 18.398], [4.24, 2.526, 23.189], [0.239, 9.529, 21.601], [6.743, 4.252, 20.066], [6.854, 4.931, 12.969], [5.539, 9.773, 19.489], [6.906, 7.776, 22.086], [5.265, 2.272, 17.17], [4.242, 6.024, 23.188], [3.096, 0.776, 23.611], [1.192, 9.765, 17.68], [5.538, 7.774, 23.559], [4.356, 4.031, 19.44], [0.242, 6.028, 21.601], [5.49, 9.528, 21.603], [10.178, 0.204, 14.965], [0.287, 4.275, 23.556], [8.015, 2.526, 21.798], [8.018, 6.026, 21.796], [1.717, 5.71, 15.397], [1.489, 0.58, 19.878], [1.705, 9.828, 13.207], [7.479, 2.655, 18.321], [5.553, 5.777, 19.527], [7.306, 0.77, 15.876], [6.92, 9.643, 17.98], [8.346, 4.276, 23.609], [0.22, 6.088, 19.338], [5.487, 2.527, 21.602], [3.098, 7.777, 23.61], [2.418, 2.56, 17.704], [1.375, 7.789, 19.979], [0.236, 2.525, 21.598], [9.491, 2.525, 23.185], [3.095, 4.276, 23.614], [9.402, 7.755, 18.987], [5.537, 4.275, 23.558], [9.494, 9.525, 23.189], [4.173, 9.481, 18.012], [9.491, 6.025, 23.186], [0.29, 0.777, 23.558], [7.633, 7.78, 17.934], [1.654, 4.276, 22.085], [2.768, 9.527, 21.799], [2.765, 0.612, 18.206], [5.49, 6.025, 21.601], [6.269, 7.852, 16.101], [1.228, 5.692, 17.546], [3.526, 4.732, 16.361], [8.348, 0.778, 23.613], [4.242, 9.526, 23.188], [6.904, 0.776, 22.087], [6.436, 7.768, 19.796], [0.263, 9.432, 19.463], [8.978, 0.094, 16.764], [6.757, 0.793, 20.042], [2.765, 2.527, 21.8], [2.769, 6.025, 21.799], [5.735, 2.501, 19.373], [5.538, 0.778, 23.56], [1.654, 0.775, 22.084], [4.761, 6.484, 16.477], [9.37, 0.224, 18.71], [8.017, 9.526, 21.805], [1.656, 7.776, 22.085], [4.29, 0.976, 19.509], [8.347, 7.773, 23.612], [0.289, 7.777, 23.557], [6.904, 4.276, 22.085], [1.458, 4.447, 19.906], [7.146, 2.631, 16.402], [2.743, 4.462, 18.33], [9.858, 10.155, 12.759], [9.651, 2.678, 19.267], [5.205, 5.783, 14.659], [8.446, 7.457, 14.427], [1.417, 3.694, 15.111], [3.551, 2.692, 15.55], [6.559, 5.982, 17.756], [3.564, 1.273, 13.056], [3.059, 7.319, 15.79], [10.247, 2.476, 14.736], [8.413, 6.367, 10.425], [5.331, 9.988, 15.996], [4.683, 2.688, 10.968], [9.378, 2.173, 16.701], [1.521, 9.04, 15.551], [4.438, 9.477, 13.784], [6.457, 7.409, 12.909], [6.292, 9.373, 12.194], [9.311, 4.824, 19.044], [3.094, 0.538, 16.048]]}, "structure_after_r2SCAN": {"cell_angstrom": [10.5, 10.5, 29.0], "elements": "Si O Si O O Si Si O Si O O O O Si O Si O O O O Si O Si O O Si Si Si O O O O Si O O Si O O O Si O O O Si O Si O O O O O O O Si Si O O O O O O O Si Si Si O Si O O Si O O O Hf O O O Hf Hf O Hf O O O O O O O O O O Hf O O O Hf O O O Hf O O O O O Hf O O O Hf O Hf O Hf Hf O Hf O O O O O Hf Hf O Hf Hf O O O Hf O Hf Hf O O Hf O O O Hf O Hf Hf Dy La O La O Dy O O O Dy O La O O La O O Dy O O", "tags": "00001100011011111111101000011110101011010100110101001100111000000000110012211121221212212221111111212211222122122122121112221111221221122122211111111111111111111111", "positions_angstrom": [[4.75, 7.036, 8.734], [2.42, 5.132, 5.988], [0.911, 1.338, 6.253], [9.968, 1.146, 5.484], [8.742, 8.754, 16.369], [7.378, 5.657, 9.422], [4.015, 5.354, 6.365], [6.361, 6.863, 8.944], [9.177, 10.267, 5.917], [10.198, 8.264, 9.795], [7.804, 9.818, 13.434], [8.077, 5.046, 8.086], [4.464, 5.862, 11.986], [3.326, 2.457, 11.829], [6.668, 4.346, 10.138], [3.645, 9.408, 9.812], [2.552, 4.917, 10.641], [0.104, 7.149, 14.971], [4.507, 0.227, 9.235], [2.175, 8.89, 9.309], [1.436, 4.668, 9.506], [4.184, 5.686, 7.974], [2.974, 5.258, 12.203], [8.884, 2.545, 8.198], [4.571, 6.675, 5.577], [6.017, 2.934, 6.34], [1.333, 4.062, 6.581], [3.182, 10.221, 12.873], [3.132, 3.729, 12.808], [8.163, 3.568, 14.543], [3.622, 9.887, 11.347], [9.097, 10.41, 7.557], [6.868, 3.62, 13.567], [2.568, 8.235, 5.596], [2.032, 2.047, 10.918], [8.727, 3.839, 7.225], [9.543, 8.048, 12.285], [6.739, 1.553, 10.006], [7.56, 3.459, 6.136], [8.93, 7.934, 10.782], [10.188, 4.301, 6.588], [5.673, 3.17, 14.552], [1.618, 2.688, 5.747], [0.97, 7.788, 8.949], [1.094, 6.189, 9.061], [0.397, 2.285, 10.915], [4.386, 8.223, 7.673], [10.312, 2.047, 12.398], [6.209, 0.022, 7.592], [10.041, 1.111, 10.058], [0.701, 8.116, 7.414], [10.209, 9.089, 5.396], [0.245, 3.76, 10.202], [5.618, 6.175, 13.074], [6.171, 10.5, 5.962], [0.667, 1.459, 7.852], [7.809, 9.08, 10.628], [2.066, 6.042, 13.219], [4.367, 7.92, 10.044], [5.818, 1.536, 5.501], [7.659, 10.104, 5.386], [1.819, 3.884, 8.103], [4.148, 8.184, 6.051], [5.887, 1.155, 8.702], [1.2, 8.951, 6.11], [4.926, 4.071, 5.948], [9.696, 1.158, 8.442], [5.078, 9.391, 5.461], [6.956, 2.646, 12.251], [6.266, 2.933, 10.817], [1.77, 10.483, 6.122], [5.759, 2.565, 7.911], [3.811, 6.518, 18.277], [4.077, 2.758, 23.076], [0.076, 9.761, 21.488], [6.58, 4.482, 19.948], [6.844, 5.098, 12.916], [5.384, 10.001, 19.385], [6.743, 8.007, 21.974], [5.136, 2.446, 17.04], [4.079, 6.256, 23.075], [2.934, 1.008, 23.498], [0.984, 10.032, 17.58], [5.376, 8.006, 23.446], [4.2, 4.252, 19.314], [0.079, 6.26, 21.488], [5.327, 9.76, 21.49], [10.058, 0.34, 14.862], [0.124, 4.507, 23.443], [7.853, 2.757, 21.685], [7.855, 6.258, 21.683], [1.596, 5.896, 15.284], [1.316, 0.825, 19.767], [1.629, 9.935, 13.138], [7.335, 2.866, 18.224], [5.386, 5.994, 19.425], [7.199, 0.952, 15.782], [6.769, 9.853, 17.88], [8.183, 4.508, 23.496], [0.065, 6.312, 19.217], [5.324, 2.759, 21.489], [2.935, 8.008, 23.497], [2.311, 2.788, 17.579], [1.226, 8.018, 19.853], [0.074, 2.756, 21.485], [9.328, 2.756, 23.073], [2.932, 4.508, 23.501], [9.244, 7.977, 18.907], [5.374, 4.507, 23.446], [9.331, 9.757, 23.076], [4.005, 9.707, 17.91], [9.328, 6.256, 23.073], [0.127, 1.009, 23.445], [7.464, 7.985, 17.855], [1.492, 4.508, 21.972], [2.605, 9.759, 21.686], [2.603, 0.845, 18.111], [5.327, 6.257, 21.488], [6.128, 8.065, 16.008], [1.085, 5.925, 17.417], [3.402, 4.941, 16.247], [8.185, 1.01, 23.5], [4.079, 9.758, 23.075], [6.742, 1.008, 21.975], [6.276, 7.99, 19.689], [0.09, 9.649, 19.384], [8.85, 0.267, 16.706], [6.589, 1.018, 19.928], [2.602, 2.759, 21.687], [2.606, 6.257, 21.686], [5.578, 2.724, 19.266], [5.375, 1.009, 23.447], [1.491, 1.007, 21.971], [4.626, 6.683, 16.365], [9.18, 0.416, 18.653], [7.854, 9.758, 21.692], [1.494, 8.008, 21.972], [4.13, 1.204, 19.398], [8.185, 8.005, 23.5], [0.126, 8.009, 23.444], [6.741, 4.508, 21.972], [1.3, 4.672, 19.781], [7.029, 2.811, 16.319], [2.595, 4.692, 18.219], [9.813, 10.284, 12.71], [9.517, 2.887, 19.196], [5.131, 5.964, 14.561], [8.338, 7.625, 14.365], [1.314, 3.874, 15.011], [3.449, 2.895, 15.458], [6.401, 6.194, 17.661], [3.519, 1.342, 12.983], [2.934, 7.5, 15.646], [10.168, 2.616, 14.685], [8.421, 6.402, 10.402], [5.193, 10.213, 15.91], [4.646, 2.737, 10.912], [9.284, 2.312, 16.631], [1.406, 9.236, 15.513], [4.378, 9.561, 13.711], [6.367, 7.552, 12.769], [6.241, 9.508, 12.078], [9.176, 5.043, 18.864], [2.927, 0.747, 15.935]]}, "notes_on_the_results": {"known_limit": "Where our DFT code holds a lanthanide's 4f shell in the core, it uses pslibrary's PAW files with an added f projector. That projector was set by agreement with VASP, so a repeat in VASP isn't wholly independent. "}, "run_times": ["melt and quench of 2 cells with the learned potential PET-MAD, 64 runs (164 atoms): 2,774 to 5,912 s each on 4 vCPUs (AMD EPYC, Intel Xeon).", "r²SCAN relaxation in our DFT code, 128 runs (164 atoms): 111 to 2,070 s each on 16 vCPUs (AMD EPYC, Intel Xeon).", "HSE06 single point in our DFT code, 4 runs (164 atoms): 469 to 1,177 s each on 16 vCPUs (AMD EPYC, Intel Xeon)."]}